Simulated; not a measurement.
{"film": "amorphous In–Mg oxide (In:Mg = 5:1)", "defect": "a proton", "series": "Protons in whole cells of amorphous oxides, from film to film", "method": "Plane-wave PAW DFT in our DFT code, at the one k-point (¼, ¼, ¼) and at the film's own fixed lattice. r²SCAN found the structures, with the middle of a smooth cutoff at 330 eV in the searches and then at 540 eV. HSE06, DD-PBE0 and HISS are single points at those structures, at 510 eV. DD-PBE0 has 1/ε∞ = 0.254 of exact exchange, by the film's calculated ε∞, and HISS is a double range-separated hybrid. An even number of electrons was relaxed without spin, and then tested for a lower magnetic state in r²SCAN, but not in the hybrids. \"HSE06, relaxed\" has each structure converged again in HSE06. The search alone was at the k-point (½, ½, ½). A site is named by the metals about its O in the perfect film. The proton was relaxed from three starts on every O, and from more on the lower ones, with no anneal of the film. The hydride was relaxed in holes throughout the cell, and again about the lowest. A minimum or a hop wasn't kept if its atoms that move over 0.5 Å are 20 or more, and form a chain across the cell, and so join their own images. A glass can relax for good when it's disturbed. So at low or limiting minima the defect was undone and the film relaxed, and any gain of over 0.05 eV was added back there, and at each minimum that is nearer to that film than to the first. That test can miss a gain, so a low site may still owe some of its depth to one. It can also find a gain that a form hadn't taken, which puts that form too high. At −1, H was also searched throughout the cell as a hydroxyl beside two electrons that metals trap, mostly by drawing two metals together as the O between them made way, or by making room for a lone pair on any Sn, Sb or Ge. That search was at (¼, ¼, ¼), and passed over any form whose undoing left the glass itself lower. Each such form has its own correction for images. It had no hops, so how fast it arises is unknown. The table's energies are r²SCAN single points at 540 eV on the search's structures. An O's lowest minimum may also be one that the search for hops came upon, and the low sites were searched hardest. The cell's lowest were relaxed again at 540 eV. A formation energy has the Fermi level at the same method's conduction edge, with the atoms at rest, counts O from ½O₂ and H from ½H₂, and has Kumagai and Oba's correction for a charge's images, as the mean over the cell's converged structures at that charge. The level is the Fermi level at which the lowest forms that were found at the two charges tie, wherever they lie in the cell. It's counted from that edge, so one in the gap is negative. Lengths, charges and harmonic wavenumbers are r²SCAN's. A metal counts as bonded to O and to H within 2.65 and 2.45 Å for In and 2.65 and 2.45 Å for Mg. A bond to O is broken or made if it passes that by 0.15 Å on both sides.", "film's_making": "The film is modelled by 6 cubic and periodic cells of 145 atoms, with no surface and no hydrogen of their own. They're fully oxidised (In at +3, Mg at +2), so no cation dopes them, and they have no carriers. A learned potential cooled each from a melt, at 30 K/ps from 1,900 to 700 K, at no pressure. Its cations began mixed at random, and cells so small can't show whether they would separate. 2 more of this film's cells were dropped for beginning to crystallise. r²SCAN relaxed the cells to zero pressure, though a cube keeps a shear stress, mostly of 1 to 2 GPa, and aged them: it put a vacancy (neutral, and +2) or a proton at each O, or a hydride beside each metal atom, relaxed, undid that and relaxed again, and kept forms that were over 0.04 eV lower with no O–O or metal–metal bond. A wider search can still find lower ones. A sputtered or ALD film isn't made so, and its structure may differ.", "known_errors": "The following tests are of the same methods in amorphous In–Ga–Zn oxides, and not in this film. In six cells of different compositions, r²SCAN's search for the proton went on with more starts at every O and about 70% more hops, which lowered the lowest site in one, by 0.06 eV. An anneal by a learned potential, of 32 ps at up to 900 K, then led to a deeper site in two, by 0.12 and 0.18 eV (9 and 15% of the long-range barrier), or in all six, by up to 0.5, if changes that span the cell count. None of those cells was of lowered density. Some of a site's depth in a hybrid may be a gain of the film's that r²SCAN lacks. The remaining tests were of defects at single sites in such films. Forms in five compositions were relaxed again in cells eight times as large, in r²SCAN at the lower cutoff and with no new search. Some bare vacancies then gave their electrons to the band, and fell by 0.4 to 1.5 eV (30% of r²SCAN's gap or more), so the small cell can hold forms that a film wouldn't. They were all three neutral ones whose filled level lay within 0.3 eV of the conduction edge, three of 13 from there to 0.7, and seven of nine at +1 within 0.6, but none of 13 deeper forms. With electrons kept at the defect, 39 levels moved by 0.05 eV (root mean square; 4% of that gap), and 81 formation energies by 0.06, but 20 others, in which more than five atoms move over 0.5 Å, by 0.18 (15%). At the same structures, 16 r²SCAN levels differed in VASP by 0.04 eV, and 40 formation energies by 0.07 (root mean squares; 3 and 5% of the gap). From each method's conduction edge, 29 levels lay on average 0.57 eV higher in r²SCAN than in the RPA with G₀W₀'s edge, and 0.40 higher in HSE06 (19 and 14% of G₀W₀'s gap). DD-PBE0's and HISS's differed from the RPA's by 2 and 5% of it (root mean squares), though their gaps are 17% wider. Those tests were made before the hydroxyl was searched at −1. With about twice the starts its energy stayed within 0.05 eV at 17 of 24 sites, fell at six, by up to 0.3 eV (about 25% of r²SCAN's gap), and rose at one, by 0.4. A site then also starts from the whole cell's other minima, which lowered about one in eight, by a median of 0.3 eV and up to 1.2. Others may be missed by as much. In cells eight times as large, 20 forms with two electrons trapped beside one H were relaxed again too. Five of the nine whose filled level lay over r²SCAN's conduction edge or within 0.3 eV of it gave them to the band, but none of 11 deeper ones. With their electrons kept, their levels moved by 0.05 eV (root mean square; 3% of r²SCAN's gap). With the hydroxyl, 13 r²SCAN levels differed in VASP by 0.02 eV (2% of the gap), and 11 lay on average 0.57 eV over the RPA's, HSE06's 0.36 over, DD-PBE0's 0.04 under and HISS's 0.06 over (19, 12, 1 and 2% of G₀W₀'s gap). The correction for images puts its whole charge at the H, which by a model of two point charges lowers its level by about 0.02 eV.", "lab_check": "Nothing that this method gives for defects in this film has been checked against measurements. Against six measured amorphous oxides with Sn or Mg, HSE06's gaps were on average 31% too narrow, and HISS's and DD-PBE0's 12 and 15% off (root mean squares). What follows is of the same method in oxides of In, Ga and Zn alone. We found no measured thermodynamic level or formation energy of this defect in an amorphous film, so those and their trends with composition are unchecked. r²SCAN and HSE06 make H a shallow donor in crystalline ZnO, In₂O₃ and β-Ga₂O₃, as H or muonium is observed to be, while DD-PBE0 and HISS put its (+1/−1) level 0.3 eV under β-Ga₂O₃'s conduction edge. In dense amorphous InGaZnO₄ each method makes the lowest H⁺ stabler than the lowest H⁻ up to the conduction edge, in all eight cells, and in HSE06 no neutral atom was stable at any of 58 sites, as measured carriers and muons imply. A hydroxyl beside two trapped electrons, which was searched after that check, is stabler than the cell's lowest H⁺ at the edge in one of them in DD-PBE0 and HISS, and in none in r²SCAN or HSE06. With no bar set, H⁻'s filled level there (at the 50 or so sites where it stood out from the valence band) was on average 27% shallower in HSE06 than a measured state that grows with H but may be OH's, and 3 to 6% deeper in HISS and DD-PBE0. Five of hydrogen's harmonic wavenumbers in crystalline ZnO and In₂O₃ were 5.3% from measured ones in r²SCAN (root mean square, with the stretches' anharmonicity taken out), which just misses our bar of 5%. HSE06's gap of amorphous InGaZnO₄ is 21% under measured ones, and DD-PBE0's and HISS's are 8 to 9% over.", "cell": {"name": "cell 5", "atoms": "In50 Mg10 O85", "side_Å": 12.32, "film's_density_g/cm³": 6.47, "defects_per_cm³": "5e+20"}, "table_in_r²SCAN": {"columns": "the O and its metals; and at its lowest minimum, H's distances to that O and to the next in Å, the furthest move of an atom of the film in Å, and the energy. Energies are in eV, over the table's lowest.", "rows": ["60 In2Mg2 0.998 1.81 0.8 1.03", "61 In3Mg 0.986 2.10 0.6 1.38", "62 In4 0.986 1.86 0.3 1.06", "63 In4 1.019 1.57 0.8 1.06", "64 In3Mg 0.979 1.81 0.3 0.68", "65 In3Mg 1.020 1.47 0.4 0.75", "66 In3Mg 0.971 2.24 0.8 0.67", "67 In3Mg 0.977 2.06 0.6 0.79", "68 In3Mg 0.990 1.78 0.5 0.99", "69 In4 0.980 2.07 0.4 1.37", "70 In3 0.977 2.32 0.3 0.00", "71 In3 0.992 1.75 0.4 0.12", "72 In4 0.981 1.99 0.9 0.56", "73 In2Mg2 0.981 2.09 0.4 0.34", "74 In4 0.987 1.73 0.3 1.40", "75 In3Mg 0.973 2.12 0.7 0.75", "76 In4 0.971 2.21 0.3 0.79", "77 In4 1.034 1.42 0.8 0.36", "78 In3Mg 1.001 1.71 0.7 1.70", "79 In4 0.978 1.94 0.8 1.08", "80 In4 1.015 1.53 0.5 1.53", "81 In3Mg 1.027 1.55 0.3 1.26", "82 In2Mg2 0.974 2.36 0.5 0.94", "83 In4 1.012 1.56 1.6 0.12", "84 In3Mg 0.970 2.17 0.6 0.49", "85 In3Mg 0.984 1.78 1.0 0.39", "86 In3Mg 1.009 1.75 1.2 0.67", "87 In4 0.979 1.93 0.4 0.83", "88 In3 1.000 1.71 0.5 0.52", "89 In3Mg 0.966 2.11 1.1 0.35", "90 In3Mg 1.049 1.40 1.2 0.45", "91 In2Mg2 0.977 2.04 0.5 0.73", "92 In3Mg 0.979 1.88 0.5 1.27", "93 In3Mg 0.978 2.44 0.4 1.64", "94 In3Mg 1.022 1.49 0.8 0.06", "95 In3Mg 0.972 2.35 1.0 0.63", "96 In4 1.003 1.61 0.7 1.00", "97 In4 1.019 1.61 0.4 1.32", "98 In4 1.032 1.53 0.4 1.65", "99 In2Mg2 1.011 1.64 1.2 0.73", "100 In4 0.976 1.86 0.4 0.91", "101 In3Mg 0.987 1.71 0.6 1.08", "102 In4 0.978 2.08 0.8 1.06", "103 In2Mg2 0.978 1.98 1.3 0.00", "104 In3Mg 0.966 2.26 0.5 0.52", "105 In3 1.059 1.46 0.4 0.39", "106 In4 0.986 1.76 0.2 1.55", "107 In2Mg2 0.981 2.09 0.6 0.92", "108 In3Mg 0.977 1.95 0.4 0.92", "109 In3Mg2 0.969 2.20 0.5 0.74", "110 In4 0.986 1.88 0.5 0.93", "111 In3Mg 1.016 1.51 0.8 0.84", "112 In2Mg2 0.978 2.16 0.3 0.81", "113 In3Mg 0.992 1.70 0.9 0.90", "114 In3Mg 1.009 1.53 0.9 0.63", "115 In4 1.006 1.56 0.6 0.33", "116 In3Mg 0.973 2.12 1.3 0.52", "117 In3Mg 0.981 2.10 0.4 0.50", "118 In4 0.989 1.66 1.6 0.55", "119 In4 0.996 1.75 0.4 1.32", "120 In4 0.976 2.14 0.7 0.11", "121 In3Mg 1.027 1.46 1.9 0.29", "122 In4 1.055 1.36 0.8 0.66", "123 In3 0.966 2.08 1.0 0.45", "124 In4 1.005 1.79 0.8 0.91", "125 In4 0.987 1.74 1.0 0.70", "126 In4 1.002 1.69 0.5 1.03", "127 In4 1.017 1.59 0.8 0.66", "128 In4 1.001 1.76 0.6 0.87", "129 In4 0.990 1.79 0.4 1.01", "130 In4 0.985 2.01 1.0 0.93", "131 In3Mg 0.982 2.12 0.8 0.39", "132 In3Mg 1.024 1.41 0.9 0.91", "133 In4 0.980 2.01 0.8 0.71", "134 In3 0.991 1.90 0.5 1.05", "135 In3Mg 1.005 1.65 0.3 1.14", "136 In3 0.990 1.96 0.3 0.53", "137 In3Mg 0.987 2.01 0.8 1.08", "138 In4 0.976 2.08 0.8 0.51", "139 In2Mg2 0.973 2.10 0.6 0.48", "140 In4 0.993 1.73 0.2 0.56", "141 In4 1.044 1.48 0.7 0.93", "142 In3Mg 1.010 1.54 0.7 1.13", "143 In2Mg2 0.976 2.25 0.5 0.05", "144 In3 1.016 1.51 0.8 0.49"], "mean_eV": 0.78, "standard_deviation_eV": 0.39, "mean_by_metals_eV": {"In3": "0.44 at 8 sites", "In2Mg2": "0.60 at 10 sites", "In3Mg": "0.81 at 32 sites", "In4": "0.89 at 34 sites"}}, "cell's_gap_eV": {"r²SCAN": 1.3, "HSE06": 2.19, "DD-PBE0": 2.91, "HISS": 3.08, "HSE06, relaxed": 2.23}, "lowest_at_charge_+1": [{"site": "O 103 (In2Mg2)", "its_metals_in_the_perfect_film_(and_how_many_O_each_has)": "Mg at 2.07 Å (6 O), In at 2.13 Å (5 O), Mg at 2.13 Å (5 O), In at 2.22 Å (6 O)", "hydrogen_is": "a hydroxyl", "hydrogen": [{"nearest_O_Å": 0.978, "next_O_Å": 1.9, "between_those_O_Å": 2.84, "nearest_O's_metals": "Mg at 2.12 Å (5 O), In at 2.24 Å (6 O), In at 2.29 Å (6 O)", "Bader_charge_e": 0.58}], "H's_wavenumbers_cm⁻¹": [3457, 1001, 851], "film's_change": {"furthest_move": "Mg by 1.28 Å", "move_over_0.5_Å": "1 Mg, 3 O and 1 In", "bonds_broken": "3 In–O and 3 Mg–O", "bonds_made": "3 In–O and 2 Mg–O"}, "atoms_within_3.5_Å_xyz": "H 0.00 0.00 0.00; O -0.64 0.66 0.34; O 0.98 -1.07 -1.23; In -0.22 2.28 -1.22; Mg 0.11 1.69 2.03; In -1.12 -1.24 -2.10; In -2.33 -0.48 1.28; O 1.38 0.23 2.45; O -0.94 0.87 -2.54; Mg 0.93 -1.79 2.03; O -2.42 -1.70 -0.44; O -1.14 -1.77 2.29; O 0.47 3.12 0.59; O 1.86 2.02 -1.68; In 2.57 0.13 -2.02", "formation_energy_eV": {"r²SCAN": -1.36, "HSE06": -1.45, "DD-PBE0": -1.14, "HISS": -1.29, "HSE06, relaxed": -1.43}}, {"site": "O 103 (In2Mg2)", "its_metals_in_the_perfect_film_(and_how_many_O_each_has)": "Mg at 2.07 Å (6 O), In at 2.13 Å (5 O), Mg at 2.13 Å (5 O), In at 2.22 Å (6 O)", "hydrogen_is": "a hydroxyl", "hydrogen": [{"nearest_O_Å": 0.977, "next_O_Å": 1.98, "between_those_O_Å": 2.91, "nearest_O's_metals": "Mg at 2.12 Å (5 O), In at 2.23 Å (5 O), In at 2.34 Å (6 O)", "Bader_charge_e": 0.58}], "H's_wavenumbers_cm⁻¹": [3494, 994, 825], "film's_change": {"furthest_move": "Mg by 1.27 Å", "move_over_0.5_Å": "1 Mg, 2 O and 1 In", "bonds_broken": "3 In–O and 3 Mg–O", "bonds_made": "3 In–O and 2 Mg–O"}, "atoms_within_3.5_Å_xyz": "H 0.00 0.00 0.00; O -0.66 0.64 0.33; O 1.04 -1.09 -1.29; Mg 0.17 1.69 1.97; In -0.16 2.27 -1.28; In -2.33 -0.61 1.12; In -1.04 -1.26 -2.21; O 1.42 0.21 2.37; Mg 0.98 -1.81 1.92; O -0.87 0.85 -2.60; O -2.33 -1.82 -0.57; O -1.09 -1.74 2.23; O 0.53 3.09 0.52; O 1.93 2.00 -1.73; In 2.63 0.11 -2.09", "formation_energy_eV": {"r²SCAN": -1.36, "HSE06": -1.41, "DD-PBE0": -1.11, "HISS": -1.22, "HSE06, relaxed": -1.39}}, {"site": "O 70 (In3)", "its_metals_in_the_perfect_film_(and_how_many_O_each_has)": "In at 2.12 Å (6 O), In at 2.12 Å (6 O), In at 2.15 Å (6 O)", "hydrogen_is": "a hydroxyl", "hydrogen": [{"nearest_O_Å": 0.977, "next_O_Å": 2.32, "between_those_O_Å": 3.22, "nearest_O's_metals": "In at 2.28 Å (6 O), In at 2.29 Å (6 O), In at 2.34 Å (6 O)", "Bader_charge_e": 0.59}], "H's_wavenumbers_cm⁻¹": [3557, 961, 756], "film's_change": {"furthest_move": "O by 0.28 Å"}, "atoms_within_3.5_Å_xyz": "H 0.00 0.00 0.00; O -0.22 -0.09 -0.95; O 1.51 0.10 1.77; O -0.64 -2.15 1.28; In -0.28 -2.37 -1.01; In -2.56 -0.08 -1.01; Mg 1.40 2.01 1.26; In 1.05 1.42 -2.12; O -2.63 0.29 1.06; O -0.56 2.70 1.18; Mg 1.37 -1.98 1.83; O 1.71 -2.49 -0.22; O 1.89 2.60 -0.56; O -2.34 -2.16 -1.25; O 2.94 0.37 -1.83; In -2.12 -1.25 2.48", "formation_energy_eV": {"r²SCAN": -1.35, "HSE06": -1.27, "DD-PBE0": -0.96, "HISS": -0.96, "HSE06, relaxed": -1.24}}], "lowest_H⁻_at_charge_−1,_from_145_starts": [{"hydrogen_is": "H on metal", "hydrogen": [{"nearest_O_Å": 2.511, "its_metals": "In at 1.91 Å (5 O), In at 1.95 Å (5 O)", "Bader_charge_e": -0.47}], "H's_wavenumbers_cm⁻¹": [1437, 863, 677], "film's_change": {"furthest_move": "O by 1.18 Å", "move_over_0.5_Å": "4 O", "bonds_broken": "4 In–O and 1 Mg–O", "bonds_made": "4 In–O"}, "atoms_within_3.5_Å_xyz": "H 0.00 0.00 0.00; In -0.34 1.72 -0.76; In 0.20 -1.90 -0.38; O -0.73 -1.66 1.74; O 2.03 0.13 1.55; O -1.19 0.48 -2.27; O 1.76 -1.19 -1.69; In 2.60 0.80 -0.72; O 1.50 2.44 0.16; O -1.96 -1.97 -0.70; In 0.42 -0.33 2.88; O 1.24 1.41 -2.32; O -1.80 2.31 0.67; In -2.76 -1.33 1.13; In 0.58 -0.37 -3.34", "formation_energy_eV": {"r²SCAN": 1.24, "HSE06": 1.15, "DD-PBE0": 0.83, "HISS": 0.72, "HSE06, relaxed": 1.04}}, {"hydrogen_is": "H on metal", "hydrogen": [{"nearest_O_Å": 2.535, "its_metals": "In at 1.93 Å (5 O), In at 1.94 Å (5 O)", "Bader_charge_e": -0.47}], "H's_wavenumbers_cm⁻¹": [1403, 875, 675], "film's_change": {"furthest_move": "O by 1.16 Å", "move_over_0.5_Å": "5 O", "bonds_broken": "5 In–O", "bonds_made": "5 In–O"}, "atoms_within_3.5_Å_xyz": "H 0.00 0.00 0.00; In -0.38 1.72 -0.79; In 0.16 -1.89 -0.41; O -0.80 -1.69 1.71; O 1.96 0.14 1.68; O -1.23 0.48 -2.28; O 1.73 -1.17 -1.73; In 2.58 0.83 -0.83; O 1.49 2.41 0.12; In 0.28 -0.33 2.85; O -2.00 -1.97 -0.72; O 1.19 1.43 -2.35; O -1.81 2.31 0.66; In -2.82 -1.34 1.10; In 0.52 -0.36 -3.37", "formation_energy_eV": {"r²SCAN": 1.24, "HSE06": 1.09, "DD-PBE0": 0.77, "HISS": 0.6, "HSE06, relaxed": 1.04}}], "level_(+1/−1)_with_H⁻_alone_at_−1,_from_the_conduction_edge_eV": {"r²SCAN": 1.3, "HSE06": 1.27, "DD-PBE0": 0.95, "HISS": 0.95, "HSE06, relaxed": 1.23}, "methods_agree_on_its_sign": true, "lowest_hydroxyls_beside_two_trapped_electrons_at_charge_−1,_from_267_starts": [{"hydrogen_is": "a hydroxyl", "hydrogen": [{"nearest_O_Å": 0.989, "next_O_Å": 1.7, "between_those_O_Å": 2.67, "nearest_O's_metals": "In at 2.18 Å (6 O), In at 2.19 Å (6 O), Mg at 2.31 Å (6 O)", "Bader_charge_e": 0.6}], "trapped_electrons": {"of_the_highest_filled_level": "In with 4 O has 18% (and gains 0.55 e), In with 4 O has 15% (and gains 0.47 e)", "closest_of_those_metals": "In–In at 2.68 Å, against 3.20 in the perfect film"}, "H's_wavenumbers_cm⁻¹": [3194, 1114, 997], "film's_change": {"furthest_move": "O by 1.81 Å", "move_over_0.5_Å": "3 O and 1 In", "bonds_broken": "4 In–O", "bonds_made": "3 In–O and 1 Mg–O"}, "atoms_within_3.5_Å_xyz": "H 0.00 0.00 0.00; O -0.31 -0.85 -0.39; O 0.78 1.46 0.38; In 1.30 1.31 -1.63; In -1.49 -1.79 1.20; O -0.74 1.18 -2.25; Mg 1.68 -2.04 -0.39; O -0.53 -0.40 2.61; In -1.95 -0.77 -1.83; O 2.62 -0.82 0.91; In -0.13 1.74 2.33; O 2.24 -0.61 -1.83; In -1.80 2.30 -0.72; O 0.55 -2.65 1.39; O -1.87 2.21 1.33; In 2.77 1.34 1.14; In 1.57 -1.15 2.66; O -3.18 -0.58 0.87", "formation_energy_eV": {"r²SCAN": 0.9, "HSE06": 0.65, "DD-PBE0": 0.34, "HISS": 0.29, "HSE06, relaxed": 0.61}, "notes": ["Here, in r²SCAN, the highest filled level lies over the conduction edge or within 0.3 eV of it, so in a larger cell the band may take its electrons."]}, {"hydrogen_is": "a hydroxyl", "hydrogen": [{"nearest_O_Å": 1.003, "next_O_Å": 1.64, "between_those_O_Å": 2.64, "nearest_O's_metals": "Mg at 2.03 Å (5 O), In at 2.24 Å (6 O), In at 2.63 Å (5 O)", "Bader_charge_e": 0.6}], "trapped_electrons": {"of_the_highest_filled_level": "In with 4 O has 21% (and gains 0.69 e), In with 5 O has 11% (and gains 0.33 e)", "closest_of_those_metals": "In–In at 2.95 Å, against 3.38 in the perfect film"}, "H's_wavenumbers_cm⁻¹": [2938, 1095, 1016], "film's_change": {"furthest_move": "O by 1.67 Å", "move_over_0.5_Å": "3 O and 1 Mg", "bonds_broken": "4 In–O and 4 Mg–O", "bonds_made": "6 In–O and 2 Mg–O"}, "atoms_within_3.5_Å_xyz": "H 0.00 0.00 0.00; O 0.85 -0.53 0.04; O -1.40 0.84 0.15; Mg 0.35 -1.88 1.46; Mg -0.51 1.74 1.71; In -0.80 2.16 -1.51; In 2.64 0.30 1.12; O 1.04 0.74 2.59; In 1.95 -0.06 -2.30; In -2.90 -0.51 0.77; O 1.30 1.90 -2.07; O -1.74 -1.69 1.94; O 0.01 3.12 0.15; O -1.48 0.75 -2.89; In -1.77 -1.34 -2.56", "formation_energy_eV": {"r²SCAN": 1.05, "HSE06": 0.77, "DD-PBE0": 0.47, "HISS": 0.49, "HSE06, relaxed": 0.73}, "notes": ["Here, in r²SCAN, the highest filled level lies over the conduction edge or within 0.3 eV of it, so in a larger cell the band may take its electrons.", "The film doesn't go back once this form is undone, but in r²SCAN stays 0.10 eV over where it began, which could hide a gain of its own."]}, {"hydrogen_is": "a hydroxyl", "hydrogen": [{"nearest_O_Å": 0.966, "next_O_Å": 2.19, "between_those_O_Å": 2.74, "nearest_O's_metals": "Mg at 2.06 Å (5 O), In at 2.22 Å (5 O), Mg at 2.55 Å (5 O)", "Bader_charge_e": 0.53}], "trapped_electrons": {"of_the_highest_filled_level": "In with 4 O has 22% (and gains 0.65 e), In with 5 O has 10% (and gains 0.24 e)", "closest_of_those_metals": "In–In at 3.03 Å, against 3.66 in the perfect film"}, "H's_wavenumbers_cm⁻¹": [3726, 777, 681], "film's_change": {"furthest_move": "O by 1.23 Å", "move_over_0.5_Å": "6 O", "bonds_broken": "4 In–O", "bonds_made": "5 In–O"}, "atoms_within_3.5_Å_xyz": "H 0.00 0.00 0.00; O 0.32 0.36 0.84; O 1.54 -0.98 -1.21; Mg 1.79 -1.07 0.99; O -0.88 0.49 -2.46; In -2.37 -0.43 -1.14; In 1.37 0.86 -2.15; In -1.29 0.21 2.36; O -1.36 -2.48 -0.79; Mg 0.28 2.89 0.59; O -2.80 -0.44 0.93; O 0.82 2.74 -1.49; O -1.29 2.38 1.85; In 0.41 -2.66 -1.93; O 1.11 -2.93 1.13; O -2.65 2.03 -0.92", "formation_energy_eV": {"r²SCAN": 1.23, "HSE06": 1.12, "DD-PBE0": 0.82, "HISS": 0.98, "HSE06, relaxed": 1.09}, "notes": ["Here, in r²SCAN and HSE06, the highest filled level lies over the conduction edge or within 0.3 eV of it, so in a larger cell the band may take its electrons.", "The film doesn't go back once this form is undone, but in r²SCAN stays 0.10 eV over where it began, which could hide a gain of its own."]}], "that_level_with_the_lower_of_H⁻_and_a_hydroxyl_beside_two_trapped_electrons_eV": {"r²SCAN": 1.13, "HSE06": 1.05, "DD-PBE0": 0.74, "HISS": 0.79, "HSE06, relaxed": 1.02}, "methods_agree_on_that_one's_sign": true, "note_on_it": "In r²SCAN it rests on a shallow trap, whose electrons the band may take in a larger cell.", "notes": ["In the search, the defect was undone at 47 minima of charge +1, and the film gained under 0.05 eV at each."], "run_times": ["rough r²SCAN relaxations of a search, in our DFT code, 141 runs (145 to 146 atoms): 53 to 2,367 s each on 4 vCPUs (AMD EPYC, Intel Xeon).", "r²SCAN single points at the search's sites, with the search for lower states, in our DFT code (146 atoms): 4,907 s on 8 vCPUs (Intel Xeon).", "r²SCAN single points at the search's sites, with the search for lower states, in our DFT code, 4 runs (146 atoms): 9 to 101 s each on one H100.", "r²SCAN relaxation and single point, in our DFT code, 19 runs (145 to 146 atoms): 129 to 880 s each on 8 vCPUs (AMD EPYC, Intel Xeon).", "single points in HSE06, DD-PBE0, HISS, with the search for lower states, in our DFT code, 27 runs (145 to 146 atoms): 35 to 78 s each on one H100.", "HSE06 relaxation and single point, in our DFT code, 17 runs (145 to 146 atoms): 20 to 52 s each on one H100.", "single points in r²SCAN, HSE06, DD-PBE0, HISS, with the search for lower states, in our DFT code (145 atoms): 109 s on one H100.", "single points in HSE06, with the search for lower states, in our DFT code (145 atoms): 37 s on one H100.", "the whole cell's rough r²SCAN force constants, by finite differences, in our DFT code, 13 runs (146 atoms): 106 to 186 s each on one H100.", "r²SCAN saddle search and single point, in our DFT code, 10 runs (146 atoms): 332 to 887 s each on 8 vCPUs (Intel Xeon).", "HSE06 saddle search and single point, in our DFT code, 9 runs (146 atoms): 28 to 51 s each on one H100.", "the whole cell's rough r²SCAN force constants, by finite differences, in our DFT code, 5 runs (146 atoms): 1,478 to 2,427 s each on 16 vCPUs (AMD EPYC, Intel Xeon).", "the molecule H₂ in each method, in our DFT code (2 atoms): 42 s on one H200.", "r²SCAN force constants by finite differences, in our DFT code, 13 runs (146 atoms): 267 to 858 s each on 8 vCPUs (AMD EPYC, Intel Xeon)."]}